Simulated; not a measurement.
{"film": "amorphous In–Ga–Zn oxide (In:Ga:Zn = 1:3:6)", "defect": "an oxygen vacancy", "method": "Plane-wave PAW DFT in VASP 6.6.1, with the potentials In_d, Ga_d_GW, Zn, O and H, at 450 eV, in a periodic amorphous cell of about 72 metal atoms, made self-consistent at the one k-point (¼, ¼, ¼). Each run begins with a rough one in PBEsol, which in a charged cell gives a BRMIX warning, as it starts from neutral atoms. Every run is a single point at a structure that r²SCAN relaxed in our DFT code, in a cell that a learned potential had quenched. A defect's structure is a minimum from a search about one site. It needn't be the lowest there, nor its charge the stable one. The cell has one defect for about 100 O, and a uniform background cancels any charge. Its O are matched to the perfect film's by the least movement, which also names any vacant site, and a distance from the defect is from the nearest of that site and its H. The O K edge is the absorption of X-rays by one O's 1s electron, in the dipole approximation, as the mean of three polarisations. The cell is made self-consistent, without spin, with a whole 1s electron or half of one taken from that O and from the cell, in the meta-GGA r²SCAN or LAK. With that density held, the empty levels are found at four special k-points. A line's energy is its level, plus the cost in total energy of the whole hole in the same functional, plus one constant for each method, which puts crystalline ZnO's highest peak at 537.6 eV, the median of seven published spectra, which span 1.1 eV. Lines are Gaussians, 1 eV wide at half height, and there are no vibrations or excitations of a second electron. Everything is for 528 to 548 eV. The edge is where the cross-section first reaches 0.25 Mb, the mean energy is weighted by it, and a peak is a maximum that stands out by 3% of the highest. An initial-state shift is the depth of r²SCAN's 1s level with no hole, less the mean in the perfect cell. For that, the levels of the half of the atoms that lie furthest from the defect are aligned with the perfect cell's. The O is the hydroxyl's, or at a vacancy the one within 4 Å whose level the vacancy changes most, up or down. It's compared with the O at the same site of the perfect film. A film's spectrum would be the mean over all its O. In, Ga and Zn count as bonded to O within 2.65, 2.35 and 2.5 Å, and to H within 2.45, 2.2 and 2.25, and H to O within 1.3.", "film's_making": "The film is modelled by 8 cubic, periodic and stoichiometric cells of 154 atoms, with no surface and no hydrogen of their own. A learned potential cooled each from a melt, at 10 K/ps from 1,900 to 700 K, at no pressure. r²SCAN relaxed the cells to zero pressure, though a cube keeps a shear stress of about 1 GPa, and aged them: it put a vacancy (neutral, and +2) or a proton at each O, or a hydride beside each metal atom, relaxed, undid that and relaxed again, and kept any form that was over 0.04 eV lower with no O–O or metal–metal bond. A wider search can still find lower ones. A sputtered or ALD film isn't made so, and its structure may differ.", "known_errors": "At three sites in r²SCAN with a whole hole, a 3×3×3 mesh in place of the four k-points changed the cross-section by 1% on average, and moved the edge and peaks by at most 0.1 eV, though a faint peak can come or go. No larger cell was tried, and no second code has repeated a spectrum.", "lab_check": "Six measured peaks of crystalline β-Ga₂O₃, In₂O₃ and Mg(OH)₂ were compared with our nearest ones. On the scale that we had fixed beforehand, from the highest peaks of ZnO and MgO, r²SCAN's with a whole hole were 1.0 eV off on average, or 30% of the peaks' spacing, which misses our bar of 15%. That matched different peaks of MgO, so after seeing the spectra we set the scale here on ZnO alone. On it the miss is 0.5 eV (15%) with a whole hole in either functional, which is no fresh test. Half a hole does as well on the oxides, but gives no separate first peak in the hydroxide. The heights weren't checked, and we found no measured spectrum of a film like these or of a defect.", "series": "O K edges: oxygen vacancies in amorphous In–Ga–Zn oxide (In:Ga:Zn = 1:3:6)", "cell": {"name": "cell 3, site 112", "atoms_with_no_defect": "In7 Ga21 Zn42 O84", "side_Å": 12.53, "film's_density_g/cm³": 5.44}, "charge": "0", "metals_about_the_vacant_site_in_the_perfect_film": "GaZn3", "atoms_within_4_Å_of_the_defect_or_described_below,_by_their_numbers_in_this_cell,_xyz_in_Å": "the vacant site: 0.00 0.00 0.00; Zn 42: 0.38 -0.90 1.05; Zn 54: 1.04 0.81 -0.88; Zn 68: -0.19 1.56 1.26; Ga 17: -1.28 -0.93 -1.91; O 104: -0.67 0.76 -2.27; O 149: -1.52 -1.60 1.44; Zn 29: -2.74 -0.11 0.98; O 118: 1.52 -2.40 0.67; O 109: 2.58 -0.19 -1.67; O 141: -1.77 1.01 2.32; O 86: -1.16 2.89 0.19; O 95: -2.87 -0.76 -1.06; O 83: -0.51 -2.55 -1.94; O 87: 0.69 -0.87 3.09; Zn 62: -1.83 2.27 -1.54; O 85: 1.18 2.70 -1.71; O 120: 0.81 2.16 2.80; Zn 34: 0.91 -3.64 -0.56; In 1: -1.41 -0.75 3.47; Zn 66: 1.75 0.70 3.51", "O": "atom 104", "is": "the most changed O within 4 Å", "neighbours_(and_how_many_O_each_metal_has)": "Ga at 1.83 Å (3 O), Zn at 2.04 Å (4 O), Zn at 2.12 Å (4 O), Zn at 2.21 Å (3 O)", "from_the_defect_Å": 2.49, "in_the_perfect_film": "Ga at 1.90 Å (4 O), Zn at 1.99 Å (4 O), Zn at 2.05 Å (5 O), Zn at 2.21 Å (4 O)", "moved_from_there_Å": 0.16, "initial-state_shift_in_r²SCAN_eV": 0.62, "of_which_the_change_from_the_perfect_film_eV": 0.59, "absorption_in_the_perfect_film": {"cross-section_in_Mb_at_every_0.5_eV_from_528_eV": {"r²SCAN, whole hole": "0.00 0.00 0.00 0.00 0.00 0.00 0.02 0.06 0.17 0.39 0.71 1.04 1.30 1.42 1.24 0.91 0.72 0.65 0.64 0.59 0.51 0.57 0.64 0.59 0.50 0.42 0.36 0.34 0.36 0.41 0.40 0.38 0.40 0.46 0.51 0.51 0.48 0.46 0.44 0.41 0.39", "r²SCAN, half a hole": "0.00 0.00 0.00 0.00 0.00 0.01 0.04 0.10 0.20 0.35 0.55 0.76 1.07 1.42 1.46 1.24 1.03 0.95 0.89 0.73 0.67 0.73 0.76 0.73 0.64 0.52 0.45 0.45 0.49 0.49 0.45 0.45 0.50 0.57 0.59 0.56 0.54 0.54 0.50 0.48 0.46", "LAK, whole hole": "0.00 0.00 0.00 0.00 0.00 0.00 0.02 0.08 0.21 0.44 0.77 1.09 1.30 1.35 1.14 0.84 0.67 0.60 0.61 0.55 0.48 0.55 0.62 0.58 0.48 0.41 0.36 0.34 0.36 0.39 0.37 0.35 0.40 0.47 0.51 0.51 0.48 0.46 0.42 0.39 0.38"}, "peaks_in_eV_(and_Mb)": {"r²SCAN, whole hole": "534.5 (1.42), 539.0 (0.64), 545.2 (0.52)", "r²SCAN, half a hole": "534.8 (1.49), 539.0 (0.76), 542.2 (0.50), 544.8 (0.60)", "LAK, whole hole": "534.4 (1.36), 539.0 (0.62), 545.2 (0.52)"}, "edge_eV": {"r²SCAN, whole hole": 532.21, "r²SCAN, half a hole": 532.2, "LAK, whole hole": 532.1}, "mean_energy_eV": {"r²SCAN, whole hole": 538.66, "r²SCAN, half a hole": 538.92, "LAK, whole hole": 538.61}}, "absorption_with_the_defect": {"cross-section_in_Mb_at_every_0.5_eV_from_528_eV": {"r²SCAN, whole hole": "0.00 0.00 0.00 0.00 0.00 0.01 0.08 0.30 0.46 0.52 0.75 1.08 1.03 0.94 0.94 0.81 0.66 0.64 0.69 0.67 0.58 0.53 0.57 0.65 0.63 0.54 0.48 0.41 0.37 0.36 0.37 0.39 0.40 0.41 0.43 0.44 0.42 0.40 0.37 0.33 0.31", "r²SCAN, half a hole": "0.00 0.00 0.00 0.00 0.00 0.02 0.09 0.28 0.48 0.56 0.80 1.04 1.06 1.04 1.05 0.96 0.80 0.84 0.90 0.81 0.71 0.70 0.74 0.77 0.74 0.69 0.58 0.51 0.48 0.45 0.46 0.48 0.48 0.49 0.51 0.50 0.48 0.45 0.41 0.37 0.35", "LAK, whole hole": "0.00 0.00 0.00 0.00 0.00 0.02 0.15 0.37 0.44 0.53 0.85 1.05 0.92 0.90 0.90 0.77 0.64 0.64 0.66 0.62 0.54 0.51 0.56 0.63 0.61 0.52 0.46 0.38 0.35 0.35 0.36 0.37 0.38 0.41 0.43 0.44 0.42 0.40 0.36 0.32 0.30"}, "peaks_in_eV_(and_Mb)": {"r²SCAN, whole hole": "533.6 (1.10), 537.1 (0.70), 539.7 (0.66), 545.5 (0.44)", "r²SCAN, half a hole": "533.7 (1.07), 536.9 (0.90), 539.5 (0.77), 545.1 (0.52)", "LAK, whole hole": "533.4 (1.05), 537.0 (0.66), 539.7 (0.63), 545.4 (0.44)"}, "edge_eV": {"r²SCAN, whole hole": 531.4, "r²SCAN, half a hole": 531.43, "LAK, whole hole": 531.2}, "mean_energy_eV": {"r²SCAN, whole hole": 538.44, "r²SCAN, half a hole": 538.6, "LAK, whole hole": 538.37}}, "change_from_the_perfect_film_eV": {"edge": {"r²SCAN, whole hole": -0.82, "r²SCAN, half a hole": -0.77, "LAK, whole hole": -0.9}, "mean energy": {"r²SCAN, whole hole": -0.22, "r²SCAN, half a hole": -0.32, "LAK, whole hole": -0.24}}, "run_times": ["r²SCAN ground state, with core levels and field gradients, in VASP, 2 runs (153 to 154 atoms): 355 to 367 s each on 16 vCPUs (AMD EPYC, Intel Xeon).", "r²SCAN single point with a core hole, and its absorption at that density, in VASP, 2 runs (153 to 154 atoms): 2,273 to 2,338 s each on 16 vCPUs (Intel Xeon).", "r²SCAN single point with half a core hole, and its absorption at that density, in VASP, 2 runs (153 to 154 atoms): 1,712 to 1,835 s each on 16 vCPUs (AMD EPYC, Intel Xeon).", "LAK single point with a core hole, and its absorption at that density, in VASP, 2 runs (153 to 154 atoms): 1,858 to 2,547 s each on 16 vCPUs (AMD EPYC, Intel Xeon).", "LAK ground state, with core levels and field gradients, in VASP, 2 runs (153 to 154 atoms): 636 to 760 s each on 16 vCPUs (AMD EPYC, Intel Xeon)."]}